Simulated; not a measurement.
{"formula": "V2WSi2", "space_group": "P4/mbm", "property": "orbital make-up of the electronic states", "method": {"name": "r²SCAN, with Löwdin's projections of the states", "program": "our DFT code", "known_error": "In our tests on 61 crystals, our DFT code and VASP agreed within 0.05 eV on a centre and 1 point on a share nine times in ten, but another choice of orbitals often changes a share by 10 to 60% of itself, and typically moves a centre by 0.1 eV, or by 0.3 for an early metal's d and 0.7 for a metal's p."}, "notes": ["Our DFT code projects the states on free atoms' orbitals, made orthogonal by Löwdin's method, and our own script averages over energy, so counts and shares are approximate.", "A shell's centre is the mean energy of the middle 80% of its filled states, over all its element's atoms, and its marks are the means around their 10% and 90% points. Its count includes its share of the bonds, so a formally empty shell has one too.", "Energies are from the Fermi level, and states are counted down to −17 eV. A shell may have gaps between its marks, so its centre is a mean and needn't be a level. Weight in a distant band can pull a mark far out, and the centre too.", "Densities of states are of both spins, and are converged to about 5%, except beside narrow peaks and in dips. Those at the Fermi level are averaged over about 0.1 eV, so beside a steep edge they take in its tail.", "The rest of the states lies in shells that aren't named, such as most elements' outer s, or in no orbital, as between the atoms. Most metals' empty p shells aren't projected on, so their neighbours' counts and shares take in part of that weight.", "These states are calculated without spin–orbit coupling, which would split W 5d."], "values": {"filled_shells": {"V 3d": {"electrons_per_atom": 4.1, "centre_eV": -2.4, "lower_mark_eV": -5.5, "upper_mark_eV": -0.4}, "W 5d": {"electrons_per_atom": 5.2, "centre_eV": -2.85, "lower_mark_eV": -6.0, "upper_mark_eV": -0.7}, "Si 3p": {"electrons_per_atom": 2.9, "centre_eV": -4.59, "lower_mark_eV": -8.0, "upper_mark_eV": -2.4}}, "states_at_the_fermi_level_per_eV_per_atom": 0.69, "mean_states_per_eV_per_atom_in_ranges_from_the_fermi_level": {"−1.5 to 0 eV": 0.49, "−0.3 to 0 eV": 0.78, "0 to 0.3 eV": 0.71, "0 to 1.5 eV": 0.96}, "shares_at_the_fermi_level_percent": {"V 3d": 62, "W 5d": 29, "Si 3p": 4, "the rest": 5}, "states_at_the_fermi_level_per_eV_per_atom_of_its_element": {"V 3d": 1.07, "W 5d": 0.99, "Si 3p": 0.062}}, "structure": {"cell": {"a": 6.443, "c": 3.219}, "sites": [["V", "4g", 0.1679, 0.6679, 0], ["W", "2b", 0, 0, 0.5], ["Si", "4h", 0.37, 0.87, 0.5]], "relaxed_in": "r²SCAN", "starting_structure": "a calculated one from the Alexandria database"}, "ground_state": {"method": "r²SCAN", "program": "our DFT code", "energy_above_hull_meV_per_atom": 97, "magnetic_order": "none"}, "notes_on_the_results": {"notes": ["Within 1.5 eV of the Fermi level the density of states, per eV and atom and averaged over about 0.1 eV, is highest (1.73) at the upper end of that range. Within 1.5 eV of the Fermi level it is lowest (0.31) at −1.00 eV."]}, "run_times": {"this_property": ["Our DFT code, r²SCAN single point with density of states (10 atoms, 396 k-points, 2,000-point k-mesh for the density of states): 9 s on 16 vCPUs (AMD EPYC)."]}}